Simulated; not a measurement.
{"formula": "In2O3", "space_group": "Ia-3", "property": "point defect", "of": {"defect": "N on O's site"}, "method": {"name": "HSE06 supercell at one k-point, with the atoms relaxed from where r²SCAN left them after a search in PBEsol, and corrected for its size, with r²SCAN's changes of energy in a larger supercell of 160 atoms", "program": "VASP 6.6.1, with our DFT code for the band gap and the permittivities, and pydefect 0.10.1 for the correction", "known_error": "Only two deep acceptors' levels were checked, which were 0.06 and 0.13 eV deeper than measured; those tests had no larger supercell and no relaxation in the hybrid."}, "notes": ["Each charge's spin was chosen in PBEsol, at a k-point that splits degenerate levels, so a higher one may be the true one. Only the nearest neighbours are listed, so longer bonds may be left out.", "The remaining notes are on the crystal's structure and ground state.", "The gap of an oxide of Zn, Cd, In or tetravalent Sn in r²SCAN is often half the real one."], "caution": "Some of these results are doubtful; see the notes after them.", "structure": {"cell": {"a": 10.158}, "sites": [["In", "8a", 0, 0, 0], ["In", "24d", 0.2839, 0, 0.25], ["O", "48e", 0.0954, 0.1402, 0.6321]], "relaxed_in": "r²SCAN", "starting_structure": "a measured one from the Crystallography Open Database"}, "values": {"host_band_gap_eV": 2.6, "stable_charges": null, "transition_levels": [{"charges": "+3/+2", "above_valence_band_eV": 1.16, "below_conduction_band_eV": 1.44}, {"charges": "+2/0", "above_valence_band_eV": null, "below_conduction_band_eV": null}, {"charges": "0/-1", "above_valence_band_eV": 1.93, "below_conduction_band_eV": 0.66}], "capture_of_a_carrier": {"charge_before": -1, "captures": "hole", "zero_phonon_line_eV": 1.93, "relaxation_energy_eV": 0.9, "mean_phonon_energy_meV": 47, "huang_rhys_factor": 19.2, "classical_barrier_to_nonradiative_capture_eV": 0.29, "emission_peak_if_radiative_eV": 1.03, "emission_width_at_300_K_eV": 0.57}}, "ground_state": {"method": "r²SCAN", "program": "our DFT code", "energy_above_hull_meV_per_atom": 0, "magnetic_order": "none"}, "notes_on_the_results": {"notes": ["Charges from +3 to −1 were calculated, in a supercell of 80 atoms whose images lie 10.2 Å apart. There, at one mean-value k-point, away from Γ, VASP relaxed 37 defect structures with PBEsol, and then, with r²SCAN, the best at each charge that the defect held. A relaxation stops, often at its first step in the second functional, once it is predicted to gain under 4 meV more in the first or 8 meV in the second, and that gain is counted. One that runs out of steps may have up to 50 meV left. The size correction (after Kumagai and Oba) uses a static permittivity of 10.5.", "VASP then relaxed the perfect cell and five of the defect's structures in HSE06, on the same lattice. The perfect cell's atoms hardly moved. The valence-band top is the perfect cell's highest level, moved by r²SCAN's step from its k-point to the true top, and the gap of 2.6 eV is HSE06's by our DFT code.", "The study in r²SCAN has these doubts. The closed shell at a charge of +1 came out unstable beside a stable open one, from whose structure it wasn't started. So a lower form or spin of it may have been missed, and its energy and levels aren't settled. That charge may be the lowest in mid-gap, so the energy there isn't settled. The hybrid started only from its structures, so a level beside a charge of +1 isn't settled here either.", "With r²SCAN, VASP also relaxed the states that are stable or nearly so in a larger supercell, of 160 atoms whose images lie 14.4 Å apart, and corrected them likewise. That changed their energies by +0.11 eV at +3, +0.09 eV at +2, +0.01 eV at +1, 0.00 eV at 0 and −0.01 eV at −1. HSE06 wasn't run in that cell, and its energies at those charges are given the same changes.", "As the Fermi level rises through the gap, the defect's charge seems to go from +3 to +2, then 0, then −1. (+3/+2) lies 1.16 eV above the valence-band top and 1.44 eV below the conduction-band bottom. (+2/0) isn't settled, and came out 1.45 eV above the valence-band top and 1.14 eV below the conduction-band bottom. It takes more than one electron at once, but there the charge +1 lies 0.03 eV higher, so near that a negative U isn't shown. (0/−1) lies 1.93 eV above the valence-band top and 0.66 eV below the conduction-band bottom.", "Counting from the valence-band top, the study from r²SCAN's energies, in the same gap, has (+3/+2) at 1.10 eV; (+2/0) at 1.33 eV; (0/−1) at 2.01 eV. Not all of that study's levels are settled.", "At a charge of −1, it has 4 In at 2.09 to 2.16 Å, where O had 4 In at 2.14 to 2.22 Å. At a charge of 0, with one unpaired electron and 70% of the atoms' spin on one N, it has 4 In at 2.14 to 2.41 Å, where O had 4 In at 2.14 to 2.22 Å. At a charge of +2, with one unpaired electron and 85% of the atoms' spin on one N and one O, it has 1 O at 1.40 Å and 3 In at 2.28 to 2.35 Å, where O had 4 In at 2.14 to 2.22 Å, and lies 0.8 Å off the site, and one O atom has moved 0.9 Å towards the defect's site. At a charge of +3, with two unpaired electrons and 89% of the atoms' spin on one N and one O, it has 1 O at 1.27 Å and 1 In at 2.32 Å, where O had 4 In at 2.14 to 2.22 Å, and lies 0.9 Å off the site, and one O atom has moved 0.9 Å towards the defect's site.", "The defect's own relaxation in HSE06 gained 0.06 eV at +3, 0.03 eV at +2, 0.01 eV at +1, 0.02 eV at 0 and 0.00 eV at −1.", "At a charge of −1 the defect can capture a hole from the valence-band top, which frees 1.93 eV. The atoms then move, by 2.4 amu^½ Å in mass-weighted distance, and give 0.90 eV to phonons, so the emission peaks at 1.03 eV. Of that relaxation, 0.26 eV is the correction for the cell's size, mostly for the ions' polarisation beyond it. The motion and its forces are only those within the cell. By the forces that set off that motion, the phonons' mean energy is 47 meV, and so the Huang–Rhys factor is 19. That makes the band 0.49 eV wide at half its height in the cold, and 0.57 eV at 300 K. The two states' parabolas cross 0.29 eV up, which is the classical barrier to capture without light. Any error in HSE06's gap passes into these energies. Stiff modes rule the phonons' mean energy, so the Huang–Rhys factor is a lower bound. In our one test, HSE06 put the emission of C in GaN 0.6 eV too low.", "HSE06 often makes so wide a gap too narrow, by a few tenths of an eV or, in the widest, by over 2 eV, so levels may lie further from one edge or both than is given, and one just inside the true gap may be missed."]}, "run_times": {"this_property": ["Our DFT code, r²SCAN single point (40 atoms, 3×3×3 k-mesh): 7 s on 4 vCPUs (AMD EPYC).", "Our DFT code, HSE06 single point with band energies (40 atoms, 3×3×3 k-mesh, bands at 4 k-points): 1.7 min on 32 vCPUs (AMD EPYC).", "Our DFT code, r²SCAN single point with band energies (40 atoms, 32 k-points, bands at 4 k-points): 18 s on 4 vCPUs (AMD EPYC).", "Our DFT code, r²SCAN DFPT Γ-point phonons, permittivity and Born charges with their ground state (40 atoms, 3×3×3 k-mesh, 3×3×3 k-mesh for the density and further k-points of its own for the field's response): 2.6 min on 16 vCPUs (AMD EPYC).", "pydefect, finite-size charge corrections, 47 runs: 1 to 3 s each on 4 vCPUs, summing to 93 s.", "Its runs, timed or not, include those on the perfect crystal, and the semilocal search for the defect's structures."]}}